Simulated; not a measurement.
{"film": "amorphous In–Ga–Sn oxide (In:Ga:Sn = 4:1:1)", "defect": "one added H", "series": "Added H atoms in amorphous In–Ga–Sn oxide (In:Ga:Sn = 4:1:1), from site to site", "method": "Plane-wave PAW DFT in our DFT code, at the one k-point (¼, ¼, ¼) and at the film's own fixed lattice. r²SCAN found the structures, with the middle of a smooth cutoff at 330 eV in the searches and then at 540 eV. HSE06, DD-PBE0 and HISS are single points at those structures, at 510 eV. DD-PBE0 has 1/ε∞ = 0.254 of exact exchange, by the film's calculated ε∞, and HISS is a double range-separated hybrid. An even number of electrons was relaxed without spin, and then tested for a lower magnetic state in r²SCAN, but in the hybrids only at saddles with a narrow gap. \"HSE06, relaxed\" is no single point, but has each structure converged again in HSE06. At each charge DFT relaxed starting structures about the site, and for a full shell that stayed there a learned potential proposed more. The lowest form at the site was taken, which needn't be the lowest in the cell. Where hops were searched, it then settled, step by step, into any lower minimum that it reaches with its electrons kept, either over less than 0.2 eV or, if that minimum is no hop away, by a way no higher than its lowest hop. Values are for the settled form unless they say otherwise. H was searched throughout one sphere, of radius 3.5 Å about an O, so its forms lie at different places. At +1 it's a hydroxyl. At −1 it was searched as H⁻ on metal, and separately as a hydroxyl beside two electrons that metals trap within 4.2 Å of the H, and a level takes the lower of those in each method unless it says otherwise. That second search mostly began by drawing two metals together as the O between them made way, or by making room for a lone pair on any Sn, Sb or Ge. It had no learned potential, hops or settling, so how fast its form arises is unknown, and charge 0 wasn't started from it. A hop moves an O or H by over 1.5 Å to another site, or changes what an H is bonded to. It keeps any trapped electrons at every minimum and saddle on its way, and in r²SCAN has a barrier back of at least 0.15 eV. Its barrier is r²SCAN's highest saddle over the start, with no zero-point energy or correction for images. Where it has several, those within 0.1 eV of that one were tested too, and some lower ones, as where its prefactor is large. Its rate adds the waiting time over any of them that lengthens the wait by a quarter or more in some method. An untested one may still be the slowest. A rate is along that one way, and counts no time in any minimum but the start. A hop's end may fall further. A single hop may be undone, so these aren't the activation energies of diffusion. Climbing-image nudged elastic bands (NEBs) ran towards the likeliest neighbouring minima. A saddle was sought at each hump, and any that converged was relaxed down both sides, until saddles, or NEBs with no hump, joined the two ends, or a few rounds had run. The lowest hops found are given, with each sort of end in turn. Rates are from harmonic transition-state theory with quantum modes and no thermal expansion, times Skodje and Truhlar's tunnelling factor for a parabolic barrier. A prefactor is one saddle's rate divided by exp(−barrier/kT), so it includes the zero-point energy, which the barrier leaves out. Every method's rate has r²SCAN's prefactor, in which any other mode within 15 cm⁻¹ of zero counts as 15. The modes are the whole cell's, at the lower cutoff. Structures and charges are r²SCAN's. A metal counts as bonded to O and to H within 2.65 and 2.45 Å for In, 2.35 and 2.2 Å for Ga and 2.6 and 2.35 Å for Sn. A bond to O is broken or made if it passes that by 0.15 Å on both sides. Coordinates are in Å from the O, the vacant site, the H or the middle of two H.", "film's_making": "The film is modelled by 6 cubic and periodic cells of 155 atoms, with no surface and no hydrogen of their own. They're fully oxidised (In at +3, Ga at +3, Sn at +4), so no cation dopes them, and they have no carriers. A learned potential cooled each from a melt, at 30 K/ps from 1,900 to 700 K, at no pressure. Its cations began mixed at random, and cells so small can't show whether they would separate. r²SCAN relaxed the cells to zero pressure, though a cube keeps a shear stress, mostly of 1 to 2 GPa, and aged them: it put a vacancy (neutral, and +2) or a proton at each O, or a hydride beside each metal atom, relaxed, undid that and relaxed again, and kept forms that were over 0.04 eV lower with no O–O or metal–metal bond. A wider search can still find lower ones. A sputtered or ALD film isn't made so, and its structure may differ.", "known_errors": "A random sample of defects was repeated, across some tens of amorphous oxides of In or Sn with various other cations. At the same structures, 55 r²SCAN barriers differed in VASP by 0.04 eV (root mean square; 5% of their mean). Against the RPA at the same structures, 227 barriers differed by 14% of their mean in r²SCAN, 8% in HSE06, 7% in DD-PBE0 and 18% in HISS (root mean squares). On average r²SCAN's were 7% lower, and HISS's 7% higher. The following tests are of the same methods in amorphous In–Ga–Zn oxides, and not in this film. At 34 sites r²SCAN's search was repeated with twice the effort and another seed. Of their 50 lowest barriers, 37 stayed within 0.05 eV. The rest moved by a median of 24%, and three several-fold, mostly as the defect began in another form. At the full cutoff and with opposite finite differences, 12 hops' r²SCAN prefactors moved by 0.08 of a decade (root mean square; 20%), but the harmonic approximation itself wasn't tested. Converged again in cells eight times as large, in r²SCAN at the lower cutoff, 61 barriers moved by 0.10 eV (root mean square; 12% of their mean), and most where the defect rearranges the film widely. Nine more had saddles whose filled level lay over r²SCAN's conduction edge or within 0.3 eV of it, and at least four of those ionised. Even with their electrons kept at the defect, the nine fell by 25% on average (17% in HSE06 at those structures), and two by over 75%. ", "lab_check": "Nothing that this method gives for defects in this film has been checked against measurements. Against six measured amorphous oxides with Sn or Mg, HSE06's gaps were on average 31% too narrow, and HISS's and DD-PBE0's 12 and 15% off (root mean squares). What follows is of the same method in oxides of In, Ga and Zn alone. We found no measurement of single hops in a film, or of H⁻'s, so only H⁺'s long-range diffusion was tested. For H⁺ in crystalline In₂O₃, HSE06's diffusivity at 450 °C was 6 times the measured one, within our bar of 30 times, but its activation energy was 44% (0.21 eV) too high, which misses our bar of 25%. In amorphous InGaZnO₄, HSE06's diffusivity (a geometric mean of eight cells) was off from four measured ones by a factor of 12 (from the logarithms' root mean square), within the bar of 30, being about 12 times too low at 100 °C and 19 times too high at 400. Its activation energy was 54% (0.44 eV) over the slope through those four, which misses the bar of 25%, and the other methods' were 46 to 68% over. The search was widened after the first comparison, in which HSE06 had a factor of 14 and 61%. The four are from one study, by way of a later paper's figure, of films rich in H whose ratio we took to be 1:1:1, and don't lie on one line: deuterium's slope up to 200 °C is 0.89 eV, and H's from 300 °C is 1.29. In crystalline ZnO, where we set no bar as measured slopes disagree, HSE06's diffusivity at 300 °C was about 85 times two measured ones, which traps may lower. Models of films' anneals and transistors' drift that were built on like calculations have missed their tests against measurements.", "cell": {"atoms": "In40 Ga10 Sn10 O95", "side_Å": 12.58, "film's_density_g/cm³": 6.61}, "site": "cell 1, site 82, an O that was chosen at random, apart from its cell's others", "charges": [{"charge": "+1", "start": {"hydrogen_is": "a hydroxyl", "hydrogen": [{"nearest_O_Å": 0.982, "next_O_Å": 1.88, "between_those_O_Å": 2.8, "nearest_O's_metals": "Ga at 1.90 Å (5 O), In at 2.12 Å (6 O)", "Bader_charge_e": 0.61}]}, "search": "15 relaxations at neighbouring places, 24 NEBs and 31 saddles", "hops": [{"hop": "the proton moves to another O", "saddles_on_the_way": 4, "at_the_highest": "H turns on its O", "H_moves_Å": [4.93], "film's_change": {"furthest_move": "In by 0.48 Å", "bonds_broken": "1 In–O", "bonds_made": "1 In–O"}, "saddle": {"its_unstable_mode_moves_most": "H", "hydrogen": [{"nearest_O_Å": 0.966, "next_O_Å": 1.94, "between_those_O_Å": 2.68, "nearest_O's_metals": "Sn at 2.08 Å (6 O), In at 2.17 Å (5 O)", "Bader_charge_e": 0.59}], "atoms_within_3.5_Å_of_the_moving_H_xyz": "H 0.00 0.00 0.00; O 0.15 0.95 0.10; O -1.63 -1.02 -0.25; In -0.94 -0.54 -2.10; In -1.23 -1.50 1.74; O 0.86 -1.56 2.04; In -0.78 2.04 1.73; Sn 0.62 2.43 -1.29; Ga 1.66 0.01 2.39; O 1.28 -0.96 -2.48; O -1.22 0.31 2.84; O -0.30 1.48 -2.83; O 2.25 1.49 -1.89; O 1.21 1.88 2.46; O -0.31 -3.37 0.42; O 3.15 0.46 1.33; O -0.88 3.38 -0.10", "imaginary_wavenumber_cm⁻¹": 466}, "end": {"hydrogen_is": "a hydroxyl", "hydrogen": [{"nearest_O_Å": 0.972, "next_O_Å": 2.46, "between_those_O_Å": 2.8, "nearest_O's_metals": "Sn at 2.12 Å (6 O), In at 2.35 Å (5 O), In at 2.36 Å (6 O)", "Bader_charge_e": 0.59}]}, "end_over_the_start_eV": {"r²SCAN": 0.7, "HSE06": 0.74, "DD-PBE0": 0.74, "HISS": 0.81, "HSE06, relaxed": 0.74}, "barrier_eV": {"r²SCAN": 1.18, "HSE06": 1.23, "DD-PBE0": 1.23, "HISS": 1.31, "HSE06, relaxed": 1.23}, "barrier's_range_across_methods": {"eV": 0.13, "percent_of_their_mean": 11}, "zero-point_change_eV": -0.05, "other_saddles_that_slow_it": [{"over_r²SCAN's_highest_eV": {"r²SCAN": -0.04, "HSE06": -0.03, "DD-PBE0": -0.03, "HISS": 0.0}, "imaginary_wavenumber_cm⁻¹": 751, "zero-point_change_eV": -0.15, "prefactor_THz": {"100 °C": 760.0, "250 °C": 250.0, "400 °C": 140.0}}], "rates": {"100 °C": {"prefactor_THz": 93.0, "log10_of_the_rate_per_second": {"r²SCAN": -2.0, "HSE06": -2.7, "DD-PBE0": -2.7, "HISS": -3.8, "HSE06, relaxed": -2.7}, "range_in_decades": 1.8, "H's_rate_over_D's": 1.6}, "250 °C": {"prefactor_THz": 76.0, "log10_of_the_rate_per_second": {"r²SCAN": 2.5, "HSE06": 2.0, "DD-PBE0": 1.9, "HISS": 1.1, "HSE06, relaxed": 2.0}, "range_in_decades": 1.3, "H's_rate_over_D's": 1.6}, "400 °C": {"prefactor_THz": 71.0, "log10_of_the_rate_per_second": {"r²SCAN": 4.9, "HSE06": 4.5, "DD-PBE0": 4.5, "HISS": 3.8, "HSE06, relaxed": 4.5}, "range_in_decades": 1.1, "H's_rate_over_D's": 1.5}}, "notes": ["Its rates, and H's over D's (in r²SCAN), count the other saddle given too, while the barrier and the prefactor beside them are those of r²SCAN's highest alone. A height over it is from single points at both saddles, as the search left them, with spin tested only at a narrow gap. Relaxed HSE06 takes HSE06's."]}, {"hop": "the proton moves to another O", "saddles_on_the_way": 2, "H_moves_Å": [4.55], "film's_change": {"furthest_move": "O by 0.60 Å", "move_over_0.5_Å": "2 O", "bonds_broken": "1 In–O", "bonds_made": "1 In–O"}, "saddle": {"its_unstable_mode_moves_most": "H", "hydrogen": [{"nearest_O_Å": 0.97, "next_O_Å": 1.98, "between_those_O_Å": 2.58, "nearest_O's_metals": "In at 2.12 Å (6 O), In at 2.13 Å (6 O), In at 2.60 Å (6 O)", "Bader_charge_e": 0.56}], "atoms_within_3.5_Å_of_the_moving_H_xyz": "H 0.00 0.00 0.00; O 0.32 0.57 0.71; O -1.74 0.45 -0.84; In -1.55 -1.22 0.82; O 1.31 -0.84 -1.53; In 1.61 1.26 -0.82; O -0.46 -2.50 -0.58; In 0.90 0.03 2.69; O 1.75 -1.72 1.49; O 0.35 1.43 -2.61; O -1.33 -0.31 2.71; Ga -1.46 0.89 -2.61; In 1.93 -2.52 -0.41; O 2.03 2.58 0.79", "imaginary_wavenumber_cm⁻¹": 721}, "end": {"hydrogen_is": "a hydroxyl", "hydrogen": [{"nearest_O_Å": 1.111, "next_O_Å": 1.26, "between_those_O_Å": 2.37, "nearest_O's_metals": "In at 2.12 Å (5 O), In at 2.14 Å (5 O), In at 2.14 Å (6 O)", "Bader_charge_e": 0.63}]}, "end_over_the_start_eV": {"r²SCAN": 0.31, "HSE06": 0.27, "DD-PBE0": 0.27, "HISS": 0.24, "HSE06, relaxed": 0.24}, "barrier_eV": {"r²SCAN": 1.54, "HSE06": 1.62, "DD-PBE0": 1.62, "HISS": 1.71, "HSE06, relaxed": 1.6}, "barrier's_range_across_methods": {"eV": 0.17, "percent_of_their_mean": 11}, "zero-point_change_eV": -0.04, "rates": {"100 °C": {"prefactor_THz": 110.0, "log10_of_the_rate_per_second": {"r²SCAN": -6.8, "HSE06": -7.8, "DD-PBE0": -7.8, "HISS": -9.1, "HSE06, relaxed": -7.6}, "range_in_decades": 2.3, "H's_rate_over_D's": 1.6}, "250 °C": {"prefactor_THz": 93.0, "log10_of_the_rate_per_second": {"r²SCAN": -0.9, "HSE06": -1.6, "DD-PBE0": -1.6, "HISS": -2.5, "HSE06, relaxed": -1.5}, "range_in_decades": 1.6, "H's_rate_over_D's": 1.4}, "400 °C": {"prefactor_THz": 87.0, "log10_of_the_rate_per_second": {"r²SCAN": 2.4, "HSE06": 1.8, "DD-PBE0": 1.8, "HISS": 1.1, "HSE06, relaxed": 1.9}, "range_in_decades": 1.3, "H's_rate_over_D's": 1.4}}}, {"hop": "the proton moves to another O", "saddles_on_the_way": 2, "at_the_highest": "H turns on its O", "H_moves_Å": [3.17], "film's_change": {"furthest_move": "In by 0.99 Å", "move_over_0.5_Å": "1 In and 1 O", "bonds_broken": "3 In–O", "bonds_made": "2 In–O"}, "saddle": {"its_unstable_mode_moves_most": "H", "hydrogen": [{"nearest_O_Å": 0.957, "next_O_Å": 2.38, "between_those_O_Å": 2.82, "nearest_O's_metals": "Sn at 2.12 Å (6 O), In at 2.20 Å (6 O)", "Bader_charge_e": 0.49}], "atoms_within_3.5_Å_of_the_moving_H_xyz": "H 0.00 0.00 0.00; O 0.89 -0.21 0.29; In -1.91 0.12 -0.93; In 0.46 1.11 2.00; O -0.51 -1.48 -1.80; Sn 1.61 -0.86 -1.59; O -1.79 1.23 1.18; O -0.68 1.41 -1.98; O 0.83 2.71 0.53; O -2.72 -1.17 0.60; O 2.21 1.06 -2.17; O -0.37 -0.30 3.31; Ga -0.15 -3.19 -1.07; O -0.41 -3.36 0.72; O 1.75 -2.81 -1.09; O 3.33 -0.90 -0.48", "imaginary_wavenumber_cm⁻¹": 733}, "end": {"hydrogen_is": "a hydroxyl", "hydrogen": [{"nearest_O_Å": 0.986, "next_O_Å": 1.99, "between_those_O_Å": 2.7, "nearest_O's_metals": "Sn at 2.15 Å (6 O), In at 2.25 Å (6 O), In at 2.36 Å (6 O)", "Bader_charge_e": 0.6}]}, "end_over_the_start_eV": {"r²SCAN": 0.81, "HSE06": 0.84, "DD-PBE0": 0.84, "HISS": 0.89, "HSE06, relaxed": 0.82}, "barrier_eV": {"r²SCAN": 1.71, "HSE06": 1.75, "DD-PBE0": 1.76, "HISS": 1.84, "HSE06, relaxed": 1.73}, "barrier's_range_across_methods": {"eV": 0.13, "percent_of_their_mean": 7}, "zero-point_change_eV": -0.03, "rates": {"100 °C": {"prefactor_THz": 98.0, "log10_of_the_rate_per_second": {"r²SCAN": -9.1, "HSE06": -9.7, "DD-PBE0": -9.7, "HISS": -10.8, "HSE06, relaxed": -9.3}, "range_in_decades": 1.7, "H's_rate_over_D's": 1.6}, "250 °C": {"prefactor_THz": 86.0, "log10_of_the_rate_per_second": {"r²SCAN": -2.6, "HSE06": -2.9, "DD-PBE0": -3.0, "HISS": -3.8, "HSE06, relaxed": -2.7}, "range_in_decades": 1.2, "H's_rate_over_D's": 1.4}, "400 °C": {"prefactor_THz": 85.0, "log10_of_the_rate_per_second": {"r²SCAN": 1.1, "HSE06": 0.8, "DD-PBE0": 0.8, "HISS": 0.2, "HSE06, relaxed": 1.0}, "range_in_decades": 1.0, "H's_rate_over_D's": 1.4}}}]}, {"charge": "−1", "start": {"hydrogen_is": "H on metal", "hydrogen": [{"nearest_O_Å": 2.428, "its_metals": "Sn at 1.72 Å (5 O), In at 2.33 Å (5 O)", "Bader_charge_e": -0.37}]}, "search": "42 relaxations at neighbouring places, 14 NEBs and 24 saddles", "ionising": "It can give electrons to the conduction band, as it becomes a hydroxyl. In r²SCAN the lowest such way found has its top 0.23 eV over the start. That is only an upper bound, and has no rate, since the band lies well over its true edge at this k-point. That way is lower than any hop that was found at this charge, so in r²SCAN it would probably ionise first.", "hops": [{"hop": "H moves among the metals", "saddles_on_the_way": 1, "H_moves_Å": [1.86], "film's_change": {"furthest_move": "O by 1.37 Å", "move_over_0.5_Å": "2 O", "bonds_broken": "1 In–O", "bonds_made": "1 In–O and 1 Sn–O"}, "saddle": {"its_unstable_mode_moves_most": "H", "hydrogen": [{"nearest_O_Å": 2.371, "its_metals": "In at 2.08 Å (5 O), Sn at 2.26 Å (6 O)", "Bader_charge_e": -0.47}], "atoms_within_3.5_Å_of_the_moving_H_xyz": "H 0.00 0.00 0.00; In 0.04 0.38 -2.04; Sn -0.95 1.64 1.23; O -1.03 -0.16 2.13; O -1.38 1.74 -0.88; Ga -0.91 -2.14 -0.87; O 2.46 -0.56 0.25; O 0.77 -1.69 -1.86; O -1.82 -0.82 -1.94; O 1.41 1.87 -1.65; In 1.56 -2.04 1.36; O 0.82 1.64 2.33; O -2.29 -2.12 0.65; O 0.18 -3.21 0.27; In 2.75 0.90 1.62; O -3.21 0.86 0.85; Ga -2.82 -0.69 1.85", "imaginary_wavenumber_cm⁻¹": 323}, "end": {"hydrogen_is": "H on metal", "hydrogen": [{"nearest_O_Å": 2.314, "its_metals": "Ga at 1.63 Å (5 O), In at 2.40 Å (5 O)", "Bader_charge_e": -0.45}]}, "end_over_the_start_eV": {"r²SCAN": 0.01, "HSE06": 0.07, "DD-PBE0": 0.08, "HISS": 0.21, "HSE06, relaxed": 0.05}, "barrier_eV": {"r²SCAN": 0.48, "HSE06": 0.57, "DD-PBE0": 0.58, "HISS": 0.8, "HSE06, relaxed": 0.59}, "barrier's_range_across_methods": {"eV": 0.32, "percent_of_their_mean": 53}, "zero-point_change_eV": -0.09, "rates": {"100 °C": {"prefactor_THz": 18.0, "log10_of_the_rate_per_second": {"r²SCAN": 6.8, "HSE06": 5.6, "DD-PBE0": 5.4, "HISS": 2.5, "HSE06, relaxed": 5.3}, "range_in_decades": 4.3, "H's_rate_over_D's": 1.9}, "250 °C": {"prefactor_THz": 9.7, "log10_of_the_rate_per_second": {"r²SCAN": 8.4, "HSE06": 7.5, "DD-PBE0": 7.4, "HISS": 5.3, "HSE06, relaxed": 7.3}, "range_in_decades": 3.1, "H's_rate_over_D's": 1.6}, "400 °C": {"prefactor_THz": 7.2, "log10_of_the_rate_per_second": {"r²SCAN": 9.3, "HSE06": 8.6, "DD-PBE0": 8.5, "HISS": 6.9, "HSE06, relaxed": 8.4}, "range_in_decades": 2.4, "H's_rate_over_D's": 1.5}}}]}], "note_on_the_runs": "A run of rough relaxations has up to four, with the time of all and the steps of the longest.", "run_times": ["rough r²SCAN relaxations of a search, in our DFT code, 16 runs (156 atoms): 157 to 2,074 s each on 4 vCPUs (AMD EPYC, Intel Xeon).", "rough r²SCAN bands, with their saddles and descents, in our DFT code, 38 runs (156 atoms): 246 to 4,520 s each on 4 vCPUs (AMD EPYC, Intel Xeon).", "r²SCAN saddle search and single point, in our DFT code, 5 runs (156 atoms): 211 to 676 s each on 8 vCPUs (AMD EPYC, Intel Xeon).", "single points in HSE06, DD-PBE0, HISS, with the search for lower states, in our DFT code, 8 runs (156 atoms): 38 to 69 s each on one H100.", "HSE06 saddle search and single point, in our DFT code, 4 runs (156 atoms): 29 to 33 s each on one H100.", "r²SCAN relaxation and single point, in our DFT code, 4 runs (156 atoms): 187 to 423 s each on 8 vCPUs (AMD EPYC, Intel Xeon).", "HSE06 relaxation and single point, in our DFT code, 4 runs (156 atoms): 21 to 24 s each on one H100.", "the whole cell's rough r²SCAN force constants, by finite differences, in our DFT code, 7 runs (156 atoms): 139 to 184 s each on one H100.", "single points in r²SCAN, HSE06, DD-PBE0, HISS, with the search for lower states, in our DFT code, 2 runs (156 atoms): 50 to 61 s each on one H100."]}